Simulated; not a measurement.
{"material": "Sr on InGaP₂(001)", "family": "semiconductors under one contact", "design": {"semiconductor": "InGaP2", "face": "(001)", "contact": "Sr"}, "name": "Sr on InGaP₂(001)", "semiconductor": "InGaP2", "semiconductor_face": "(001)", "contact": "Sr", "contact_structure": "fcc", "contact_space_group": "Fm-3m", "spin": "none, so any magnetic order is left out", "terminating_element": null, "segregated_element": null, "method": "Periodic cells of alternating semiconductor and contact, each with two interfaces and its own orientation of the contact, which takes the strain. The learned potential PET-MAD chose each cell's endings and arrangement. Our DFT code then relaxed all but the semiconductor's middle in r²SCAN (PAW, 480 eV). A barrier joins r²SCAN's Fermi level to the bulk's HSE06 band edges through the electrostatic potential in that middle, with spin–orbit coupling in the valence edge. It and the interface energy are means of the cell's two interfaces. The interface energy is against the bulk semiconductor and the strained contact, whose strain energy is the learned potential's, at the chemical potentials given, which are in the middle of any range that is left free, and against the pure element for any added atoms. That with no reservoir has each cell at the potentials that favour it least, of those that the two crystals allow with the difference between the two mixed elements held as given. A relaxation has settled once its forces are under 0.12 eV/Å and the next step promises under 0.03 eV, or once they are under 0.35 eV/Å and two steps have gained under 0.03 eV.", "check_against_measurements": {"summary": "The calculated electron barriers were compared with 84 published values, for cleanly laid metals and a few silicides on 16 semiconductors, and their difference between two semiconductors under one contact was 0.42 eV off (root mean square), or 0.38 eV without two partly finished cases. Diamond, SiC, GaN and ZnO were then set aside, as their barriers had been 0.6 to 1.2 eV off in separate checks of changing the contact, and on the other eleven it was 0.30 eV off, against 0.58 eV for predicting none, with barriers that were 0.16 eV too low on average, and nearly 0.4 eV on ZnS, ZnTe and CdTe. The difference between two contacts on one III–V crystal was worse than predicting none, and so was that between two nitrides or other such compounds on Si or Ge. On Ge, counting a later comparison, six of the seven contacts that were calculated under 0.35 eV measure 0.49 to 0.60. The ordered alloys, InAs, GaSb, AlSb, AlP, BP, BAs, BeTe, CdSe, the polar faces of CdS, compound contacts on any of these but Si and Ge, hole barriers, interface energies and the effect of changing the face are unchecked.", "properties": {"electron barrier": {"bar": "missed, with an error in a change of 0.42 eV, against a bar of 0.40 and 1.50 for predicting no change, once two partly finished cases are counted", "least_change_taken_as_resolved": "0.45 eV"}}, "failed": {"a barrier's change between two contacts on one III–V crystal": "an error in a change of 0.22 eV, against a bar of 0.40 and 0.17 for predicting no change", "a barrier's change between two nitrides or other such compounds on Si or Ge": "an error in a change of 0.36 eV, against a bar of 0.40 and 0.26 for predicting no change"}}, "notes": ["every interface is clean and at 0 K; the search lets the outer 3 to 4 Å of each crystal mix, which for a reactive metal can take up most or all of the contact, as that may be only 11 Å thick", "the search is short and can miss the lowest arrangement, and the barriers have no image lowering or band bending", "the k-mesh is shifted to leave out the zone's centre, so states at a band's very edge aren't sampled; a negative barrier means that the Fermi level lies in the band, and its size is rough", "VASP supplied the band edges' small steps from the k-mesh to the true extrema, and the spin–orbit shift", "the two mixed elements' chemical potentials differ as the energies of formation of InP and GaP do, or as nearly as the contact allows", "InGaP₂ is an ordered crystal, which stands for the alloy with equal parts"], "caution": "Some of these results are doubtful; see the notes after them.", "electron_barrier_eV": 0.84, "hole_barrier_eV": 0.89, "hse06_band_gap_eV": 1.73, "interface_energy_J_per_m2": -2.75, "interface_energy_with_no_reservoir_J_per_m2": -2.5, "values_are": "means over the cells", "cells_without_a_result": 0, "barrier_standard_error_eV": 0.15, "barrier_standard_error_is": "from the difference between a cell's two interfaces", "chemical_potentials_against_the_elements_eV": {"In": -0.35, "Ga": -0.64, "P": -0.35, "Sr": 0.0}, "cells": [{"contact_face": "(100)", "contact_strains_percent": [3.7, 3.7], "area_angstrom2": 80.1, "formula": "Ga20In20P47Sr20", "electron_barrier_eV": 0.84, "hole_barrier_eV": 0.89, "interface_energy_J_per_m2": -2.75, "rough_electron_barriers_at_the_semiconductors_upper_and_lower_faces_from_the_field_in_its_middle_eV": [0.69, 0.99], "k_mesh": [4, 4, 1], "largest_force_eV_per_angstrom": 0.048, "relaxation_settled": true, "thickest_mixed_layer_angstrom": 6.7, "contact_atoms": 20, "contact_atoms_over_3.6_angstrom_from_the_semiconductors": 0, "structure_from_the_learned_potential": {"lattice_angstrom": [[4.002, 8.004, 0.0], [-8.004, 4.002, 0.0], [-4.05, -3.238, 35.81]], "species": ["P", "P", "P", "Sr", "Sr", "Sr", "Sr", "Sr", "Sr", "Sr", "P", "P", "P", "Sr", "In", "In", "In", "In", "In", "P", "P", "P", "P", "P", "Ga", "Ga", "Ga", "Ga", "Ga", "P", "P", "P", "P", "P", "In", "In", "In", "In", "In", "P", "P", "P", "P", "P", "Ga", "Ga", "Ga", "Ga", "Ga", "P", "P", "P", "P", "P", "In", "In", "In", "In", "In", "P", "P", "P", "P", "P", "Ga", "Ga", "Ga", "Ga", "Ga", "P", "P", "P", "P", "P", "In", "In", "In", "In", "In", "P", "P", "P", "P", "P", "Ga", "Sr", "Sr", "Ga", "Sr", "Ga", "Ga", "Ga", "P", "P", "P", "Sr", "Sr", "Sr", "Sr", "Sr", "P", "P", "P", "Sr", "Sr", "Sr", "Sr"], "cartesian_positions_angstrom": [[-6.57, 5.102, -15.586], [-2.558, 3.04, -15.791], [-0.428, 6.946, -15.637], [0.263, 3.946, -15.676], [-1.415, 10.036, -15.687], [2.369, 8.22, -15.974], [-3.433, 5.865, -15.314], [-6.818, 4.591, -12.69], [-2.955, 2.826, -12.724], [-0.415, 7.179, -12.658], [-1.809, 9.824, -12.43], [-2.964, 5.734, -12.385], [2.267, 8.256, -11.511], [-3.842, 8.133, -10.978], [-2.185, 5.051, -10.026], [-5.83, 2.975, -9.988], [-6.094, 5.964, -9.905], [-1.894, 2.197, -9.655], [1.989, 6.672, -9.582], [-0.157, 5.989, -8.501], [-3.863, 10.026, -8.434], [-0.059, 10.017, -8.351], [-3.983, 5.969, -8.374], [0.066, 1.971, -8.156], [-3.982, 3.991, -7.004], [-3.969, 7.983, -7.077], [0.012, -0.02, -6.937], [0.046, 4.03, -7.019], [-0.118, 8.008, -7.085], [-5.976, 3.99, -5.683], [2.044, 4.024, -5.737], [1.934, 7.978, -5.749], [-1.968, 4.02, -5.712], [-2.032, 8.004, -5.704], [-2.001, 10.005, -4.164], [-6.003, 6.003, -4.164], [2.001, 6.003, -4.164], [-2.001, 2.001, -4.164], [-2.001, 6.003, -4.164], [0.0, 10.005, -2.616], [-4.002, 6.003, -2.616], [-4.002, 10.005, -2.616], [0.0, 2.001, -2.616], [0.0, 6.003, -2.616], [-4.002, 4.002, -1.308], [-4.002, 8.004, -1.308], [0.0, 0.0, -1.308], [0.0, 4.002, -1.308], [0.0, 8.004, -1.308], [-6.003, 4.002, 0.0], [2.001, 4.002, 0.0], [2.001, 8.004, 0.0], [-2.001, 4.002, 0.0], [-2.001, 8.004, 0.0], [-2.001, 10.005, 1.549], [-6.003, 6.003, 1.549], [2.001, 6.003, 1.549], [-2.001, 2.001, 1.549], [-2.001, 6.003, 1.549], [0.0, 10.005, 3.098], [-4.002, 6.003, 3.098], [-4.002, 10.005, 3.098], [0.0, 2.001, 3.098], [0.0, 6.003, 3.098], [-4.002, 4.002, 4.406], [-4.002, 8.004, 4.406], [0.0, 0.0, 4.406], [0.0, 4.002, 4.406], [0.0, 8.004, 4.406], [-5.986, 4.037, 5.723], [1.982, 4.0, 5.712], [2.006, 7.976, 5.725], [-2.003, 3.98, 5.748], [-2.0, 8.003, 5.679], [-1.922, 9.99, 7.201], [-1.918, 6.045, 7.231], [-2.006, 1.949, 7.291], [-6.06, 6.054, 7.296], [1.913, 5.963, 7.282], [-3.97, 10.03, 8.726], [-4.023, 5.956, 8.829], [0.049, 1.86, 8.994], [-0.074, 6.001, 8.941], [0.019, 9.882, 9.006], [-3.477, 8.113, 9.914], [-5.994, 3.702, 10.21], [-1.971, 4.014, 10.142], [-0.964, 7.887, 10.21], [2.142, 7.836, 10.31], [0.844, 2.79, 11.124], [-4.661, 6.293, 11.204], [-5.603, 8.616, 11.834], [0.005, 7.523, 12.432], [-0.642, 1.75, 12.744], [-3.429, 4.885, 12.628], [-2.77, 7.95, 13.17], [-0.537, 4.741, 13.663], [2.868, 7.042, 13.894], [-3.565, 2.127, 13.756], [-5.945, 5.421, 14.093], [-2.382, 10.416, 15.143], [-1.567, 4.774, 16.659], [-5.668, 6.745, 16.849], [-2.771, 7.716, 17.019], [1.306, 5.518, 17.348], [-4.543, 3.946, 17.229], [-0.538, 1.962, 16.866]]}, "structure_relaxed_in_r2scan": {"lattice_angstrom": [[4.002, 8.004, 0.0], [-8.004, 4.002, 0.0], [-4.041, -3.264, 35.81]], "species": ["P", "P", "P", "Sr", "Sr", "Sr", "Sr", "Sr", "Sr", "Sr", "P", "P", "P", "Sr", "In", "In", "In", "In", "In", "P", "P", "P", "P", "P", "Ga", "Ga", "Ga", "Ga", "Ga", "P", "P", "P", "P", "P", "In", "In", "In", "In", "In", "P", "P", "P", "P", "P", "Ga", "Ga", "Ga", "Ga", "Ga", "P", "P", "P", "P", "P", "In", "In", "In", "In", "In", "P", "P", "P", "P", "P", "Ga", "Ga", "Ga", "Ga", "Ga", "P", "P", "P", "P", "P", "In", "In", "In", "In", "In", "P", "P", "P", "P", "P", "Ga", "Sr", "Sr", "Ga", "Sr", "Ga", "Ga", "Ga", "P", "P", "P", "Sr", "Sr", "Sr", "Sr", "Sr", "P", "P", "P", "Sr", "Sr", "Sr", "Sr"], "cartesian_positions_angstrom": [[-6.558, 5.104, -15.606], [-2.543, 3.035, -15.789], [-0.406, 6.944, -15.64], [0.269, 3.941, -15.726], [-1.394, 10.047, -15.711], [2.382, 8.236, -16.01], [-3.399, 5.837, -15.274], [-6.823, 4.593, -12.724], [-2.94, 2.819, -12.761], [-0.402, 7.19, -12.664], [-1.814, 9.832, -12.429], [-2.95, 5.72, -12.348], [2.277, 8.274, -11.527], [-3.826, 8.136, -10.96], [-2.186, 5.033, -10.014], [-5.833, 2.96, -9.995], [-6.097, 5.936, -9.911], [-1.897, 2.181, -9.654], [1.99, 6.686, -9.599], [-0.155, 5.998, -8.499], [-3.867, 10.034, -8.43], [-0.071, 10.01, -8.34], [-3.988, 5.982, -8.366], [0.075, 1.981, -8.146], [-3.99, 3.997, -7.004], [-3.969, 7.988, -7.073], [-0.001, -0.017, -6.939], [0.044, 4.042, -7.016], [-0.119, 8.001, -7.078], [-5.986, 3.991, -5.683], [2.045, 4.022, -5.733], [1.927, 7.98, -5.742], [-1.974, 4.019, -5.71], [-2.034, 8.005, -5.698], [-2.001, 10.005, -4.164], [-6.003, 6.003, -4.164], [2.001, 6.003, -4.164], [-2.001, 2.001, -4.164], [-2.001, 6.003, -4.164], [0.0, 10.005, -2.616], [-4.002, 6.003, -2.616], [-4.002, 10.005, -2.616], [0.0, 2.001, -2.616], [0.0, 6.003, -2.616], [-4.002, 4.002, -1.308], [-4.002, 8.004, -1.308], [0.0, 0.0, -1.308], [0.0, 4.002, -1.308], [0.0, 8.004, -1.308], [-6.003, 4.002, 0.0], [2.001, 4.002, 0.0], [2.001, 8.004, 0.0], [-2.001, 4.002, 0.0], [-2.001, 8.004, 0.0], [-2.001, 10.005, 1.549], [-6.003, 6.003, 1.549], [2.001, 6.003, 1.549], [-2.001, 2.001, 1.549], [-2.001, 6.003, 1.549], [0.0, 10.005, 3.098], [-4.002, 6.003, 3.098], [-4.002, 10.005, 3.098], [0.0, 2.001, 3.098], [0.0, 6.003, 3.098], [-4.002, 4.002, 4.406], [-4.002, 8.004, 4.406], [0.0, 0.0, 4.406], [0.0, 4.002, 4.406], [0.0, 8.004, 4.406], [-5.991, 4.032, 5.716], [1.984, 4.0, 5.714], [2.003, 7.975, 5.726], [-2.006, 3.977, 5.744], [-2.002, 8.008, 5.679], [-1.919, 9.994, 7.216], [-1.929, 6.041, 7.234], [-2.003, 1.945, 7.3], [-6.062, 6.042, 7.3], [1.912, 5.962, 7.294], [-3.975, 10.028, 8.741], [-4.023, 5.926, 8.815], [0.052, 1.87, 8.984], [-0.075, 5.999, 8.938], [0.006, 9.891, 9.001], [-3.486, 8.098, 9.912], [-6.011, 3.707, 10.242], [-1.971, 4.009, 10.14], [-0.944, 7.89, 10.2], [2.166, 7.858, 10.318], [0.852, 2.816, 11.11], [-4.679, 6.286, 11.185], [-5.616, 8.652, 11.881], [0.032, 7.528, 12.428], [-0.627, 1.761, 12.717], [-3.43, 4.918, 12.616], [-2.758, 7.977, 13.144], [-0.544, 4.754, 13.641], [2.909, 7.061, 13.913], [-3.553, 2.133, 13.773], [-5.934, 5.432, 14.111], [-2.369, 10.414, 15.147], [-1.545, 4.802, 16.621], [-5.664, 6.734, 16.872], [-2.756, 7.702, 17.016], [1.328, 5.528, 17.314], [-4.515, 3.936, 17.224], [-0.544, 2.012, 16.853]]}}], "notes_on_the_results": {"notes": ["in cell 1 the two interfaces together are rich in the semiconductor's anions, as the search could choose among a face's endings and add atoms; a real contact with fewer to draw on could have another barrier", "in cell 1 none of the contact's atoms is clear of the semiconductor's, so the Fermi level is the reacted layer's, which needn't be a metal", "in its cell the two crystals have mixed, so the interface isn't abrupt: the barrier there is that of the mixed layer found, and not of the contact's own crystal and face, and the interface energy includes the heat of that reaction, as far as this thin cell and short search let it go", "the search could add or remove atoms at the chemical potentials given, as if from a reservoir, and the interface energy includes what that gained; had the two crystals been their only source, with pure elements left over or the alloy's proportions shifted, the same cells would give −2.50 J/m², or less if those elements reacted in turn", "along (001) this ordered alloy is a stack of pure planes, and the search tried only three of each face's four endings, so which parent compound's layer meets the contact, and a surplus of up to a plane, may come from that limit or from only a slight preference"]}, "run_times": ["structure search with the learned potential PET-MAD (107 atoms): 413 s on 16 vCPUs (AMD EPYC).", "r²SCAN relaxation in our DFT code (107 atoms): 121 s on 16 vCPUs (Intel Xeon).", "r²SCAN single point in our DFT code (107 atoms): 648 s on 16 vCPUs (Intel Xeon)."]}